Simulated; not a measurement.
{"formula": "LiGeNbO5", "space_group": "Pnma", "property": "Seebeck coefficient against doping and temperature", "of": {"carriers": "holes"}, "method": {"name": "Boltzmann equation at a constant relaxation time, on HSE06's bands with spin–orbit coupling, as our own script fitted them to its levels and r²SCAN's", "program": "The DFT code and BoltzTraP2 26.3.1", "known_error": "In our only tests with gaps over 1 eV in r²SCAN, on three oxides and TiCoSb, whose gaps reach 2.2 eV, it fell short of all 14 measured coefficients, typically by a third."}, "notes": ["BoltzTraP2 interpolated the bands from 111 k-points that symmetry leaves distinct, and misses further points near the edges by about 2 meV.", "Each mass is that of one parabolic band with as many holes and the same conductivity or Seebeck coefficient.", "The values without an axis are for grains of all orientations side by side.", "While one sign of carrier conducts, the coefficient depends on how the relaxation time changes with energy, and not on its length. The second set of values has scattering in proportion to the density of states, which in doped crystals missed measurements by more, nearly always falling short, and sometimes had the wrong sign.", "Doping only moves the Fermi level in the static crystal's bands, which is crude at 10²¹ per cm³. Phonon drag and polarons are left out, and whether the crystal can be so doped or so heated isn't calculated.", "The remaining notes are on the crystal's structure and ground state.", "In a wide-gap oxide of Ti, V, Nb, Ta, Mo or W, the gap in r²SCAN is typically 0 to 15% below the measured edge of absorption, by our tests."], "caution": "Some of these results are doubtful; see the notes after them.", "structure": {"cell": {"a": 7.77, "b": 6.713, "c": 7.519}, "sites": [["Li", "4a", 0, 0, 0], ["Ge", "4c", 0.1304, 0.25, 0.3671], ["Nb", "4c", 0.3381, 0.25, 0.7729], ["O", "4c", 0.1148, 0.25, 0.8369], ["O", "4c", 0.3152, 0.25, 0.4997], ["O", "4c", 0.444, 0.25, 0.0008], ["O", "8d", 0.1245, 0.0399, 0.232]], "relaxed_in": "r²SCAN", "starting_structure": "a measured one from the Crystallography Open Database"}, "values": {"net_doping_per_cm3": [1e+18, 1e+19, 1e+20, 1e+21], "seebeck_coefficient_microvolt_per_K": {"300 K": [681, 483, 288, 114], "600 K": [754, 556, 358, 163], "900 K": [787, 589, 391, 193]}, "seebeck_coefficient_with_scattering_by_density_of_states_microvolt_per_K": {"300 K": [620, 422, 230, 77], "600 K": [711, 512, 316, 130], "900 K": [755, 557, 359, 165]}, "seebeck_coefficient_by_axis_microvolt_per_K": {"a": {"300 K": [685, 486, 292, 115], "600 K": [748, 550, 352, 154], "900 K": [778, 580, 382, 182]}, "b": {"300 K": [689, 491, 296, 118], "600 K": [760, 561, 363, 168], "900 K": [790, 592, 393, 194]}, "c": {"300 K": [664, 466, 271, 105], "600 K": [750, 552, 355, 167], "900 K": [795, 596, 398, 204]}}, "conductivity_over_relaxation_time_1e18_per_ohm_m_s": {"300 K": [0.0097, 0.097, 0.95, 8.4], "600 K": [0.0076, 0.076, 0.75, 6.8], "900 K": [0.006, 0.06, 0.59, 5.4]}, "conductivity_over_relaxation_time_by_axis_1e18_per_ohm_m_s": {"a": {"300 K": [0.0097, 0.097, 0.96, 8.7], "600 K": [0.0076, 0.076, 0.75, 6.7], "900 K": [0.0057, 0.057, 0.57, 5.1]}, "b": {"300 K": [0.012, 0.12, 1.2, 11], "600 K": [0.0099, 0.099, 0.98, 9.0], "900 K": [0.0079, 0.079, 0.78, 7.2]}, "c": {"300 K": [0.0075, 0.075, 0.72, 5.6], "600 K": [0.0054, 0.054, 0.53, 4.6], "900 K": [0.0042, 0.042, 0.42, 3.8]}}, "fermi_level_below_the_valence_band_top_eV": {"300 K": [-0.14, -0.08, -0.02, 0.07], "600 K": [-0.34, -0.22, -0.1, 0.04], "900 K": [-0.56, -0.38, -0.2, -0.01]}, "conductivity_mass_in_electron_masses": {"300 K": [2.9, 2.9, 3.0, 3.3], "600 K": [3.7, 3.7, 3.7, 4.1], "900 K": [4.7, 4.7, 4.8, 5.2]}, "seebeck_mass_in_electron_masses": {"300 K": [4.3, 4.3, 4.3, 4.2], "600 K": [3.8, 3.8, 3.7, 3.4], "900 K": [3.2, 3.2, 3.2, 3.0]}, "highest_power_factor_over_relaxation_time_1e10_W_per_m_K2_s": {"300 K": 12, "600 K": 18, "900 K": 20}, "doping_at_that_power_factor_per_cm3": {"300 K": 6e+20, "600 K": 8e+20, "900 K": 1e+21}, "seebeck_coefficient_at_that_power_factor_microvolt_per_K": {"300 K": 154, "600 K": 182, "900 K": 193}, "gap_of_these_bands_eV": 5.25}, "ground_state": {"method": "r²SCAN", "program": "dft", "energy_above_hull_meV_per_atom": 5, "magnetic_order": "none"}, "notes_on_the_results": {"notes": ["The bands are r²SCAN's, corrected by a fit to HSE06's own levels at 38 k-points. Near the edges the fit misses a point that is left out of it by about 2 meV, on average.", "The bands have a gap of 5.25 eV, against a gap of 4.11 eV in r²SCAN with spin–orbit coupling.", "Within 0.3 eV of their top, the valence bands have maxima at the zone-boundary point k = (0, 0, 0.5) (one valley, shared by 2 bands) and at Γ (one valley, 0.29 eV lower). Here k is in the reciprocal axes of the conventional cell. Valleys with a barrier of under 15 meV between them count as one.", "The highest power factor is sought among the dopings of 10¹⁷ to 10²¹ per cm³ that give the coefficient the carriers' own sign, and leave the Fermi level within 0.5 eV of the gap. At 900 K it is still rising at one of those limits."]}, "run_times": {"this_property": ["r²SCAN+SOC single point with band energies, 5 runs (32 atoms, 36 k-points): from 24 s (bands at 4 k-points) to 1.7 min (bands at 62 k-points) on 16 vCPUs (Intel Xeon), summing to 5.0 min.", "Gaussian-process model of a hybrid's correction to the bands, 3 runs: 1 to 2 s each on 4 vCPUs (AMD EPYC), summing to 5 s.", "HSE06+SOC single point with band energies, 5 runs (32 atoms, 3×3×3 k-mesh, bands at 6 k-points, light settings): 5.6 to 10 min each on 16 vCPUs (Intel Xeon), summing to 39 min.", "BoltzTraP2, band interpolation and Boltzmann transport (32 atoms, 32 bands, 111 irreducible k-points): 6 s on 4 vCPUs (AMD EPYC).", "BoltzTraP2, band interpolation and search for valleys (32 atoms, 32 bands, 111 irreducible k-points): 2 s on 4 vCPUs (AMD EPYC).", "Together these used 12 vCPU-hours."]}}